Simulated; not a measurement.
{"film": "amorphous In–Ga–Zn oxide (In:Ga:Zn = 1:2:1)", "defect": "one added H", "series": "Added H atoms in amorphous In–Ga–Zn oxide (In:Ga:Zn = 1:2:1), from site to site", "method": "Plane-wave PAW DFT in our DFT code, at the one k-point (¼, ¼, ¼) and at the film's own fixed lattice. r²SCAN found the structures, with the middle of a smooth cutoff at 330 eV in the searches and then at 540 eV. HSE06, DD-PBE0 and HISS are single points at those structures, at 510 eV. DD-PBE0 has 1/ε∞ = 0.287 of exact exchange, by the film's calculated ε∞, and HISS is a double range-separated hybrid. An even number of electrons was relaxed without spin, and then tested for a lower magnetic state in r²SCAN, but in the hybrids only at saddles with a narrow gap. \"HSE06, relaxed\" is no single point, but has each structure converged again in HSE06. At each charge DFT relaxed starting structures about the site, and for a full shell that stayed there a learned potential proposed more. The lowest form at the site was taken, which needn't be the lowest in the cell. Where hops were searched, it then settled, step by step, into any lower minimum that it reaches with its electrons kept, either over less than 0.2 eV or, if that minimum is no hop away, by a way no higher than its lowest hop. Values are for the settled form unless they say otherwise. H was searched throughout one sphere, of radius 3.5 Å about an O, so its forms lie at different places. At +1 it's a hydroxyl. At −1 it was searched as H⁻ on metal, and separately as a hydroxyl beside two electrons that metals trap within 4.2 Å of the H, and a level takes the lower of those in each method unless it says otherwise. That second search mostly began by drawing two metals together as the O between them made way. It had no learned potential, hops or settling, so how fast its form arises is unknown, and charge 0 wasn't started from it. A formation energy has the Fermi level at the conduction edge, counts O from ½O₂ and H from ½H₂ at rest, and has Kumagai and Oba's correction for a charge's images. A level (q/q′) is the Fermi level at which those charges tie. Levels are counted from the same method's conduction edge in the perfect cell, with its atoms at rest, so a negative one is in the gap and a positive one in the band. That edge is at Γ, from a 2×2×2 mesh. Electrons that spread over more than a quarter of the atoms are the band's, and give no value. Atoms' shares and charges, lengths and harmonic wavenumbers are r²SCAN's. A free energy adds the ideal gas and three modes for each atom that comes or goes, and no other change in the film's vibrations or edges. To see whether the glass itself had relaxed, each full shell's form was undone, with any missing O put back in the best of up to 25 holes. A form one hop away wasn't, and may include such a gain. It's the end of one of the lowest few hops, and others may end lower. In, Ga and Zn count as bonded to O within 2.65, 2.35 and 2.5 Å, and to H within 2.45, 2.2 and 2.25. A bond to O is broken or made if it passes that by 0.15 Å on both sides. Coordinates are in Å from the O, the vacant site, the H or the middle of two H.", "film's_making": "The film is modelled by 8 cubic, periodic and stoichiometric cells of 171 atoms, with no surface and no hydrogen of their own. A learned potential cooled each from a melt, at 10 K/ps from 1,900 to 700 K, at no pressure. r²SCAN relaxed the cells to zero pressure, though a cube keeps a shear stress of about 1 GPa, and aged them: it put a vacancy (neutral, and +2) or a proton at each O, or a hydride beside each metal atom, relaxed, undid that and relaxed again, and kept any form that was over 0.04 eV lower with no O–O or metal–metal bond. A wider search can still find lower ones. A sputtered or ALD film isn't made so, and its structure may differ.", "known_errors": "At 34 sites r²SCAN's search was repeated with twice the effort and another seed. Of their 60 forms, 49 kept their energy within 0.05 eV. Seven came out lower, by up to 0.4 eV (about 30% of r²SCAN's gap), and four higher, by up to 0.75. Forms in five compositions were relaxed again in cells eight times as large, in r²SCAN at the lower cutoff and with no new search. Some bare vacancies then gave their electrons to the band, and fell by 0.4 to 1.5 eV (30% of r²SCAN's gap or more), so the small cell can hold forms that a film wouldn't. They were all three neutral ones whose filled level lay within 0.3 eV of the conduction edge, three of 13 from there to 0.7, and seven of nine at +1 within 0.6, but none of 13 deeper forms. With electrons kept at the defect, 39 levels moved by 0.05 eV (root mean square; 4% of that gap), and 81 formation energies by 0.06, but 20 others, in which more than five atoms move over 0.5 Å, by 0.18 (15%). At the same structures, 16 r²SCAN levels differed in VASP by 0.04 eV, and 40 formation energies by 0.07 (root mean squares; 3 and 5% of the gap). From each method's conduction edge, 29 levels lay on average 0.57 eV higher in r²SCAN than in the RPA with G₀W₀'s edge, and 0.40 higher in HSE06 (19 and 14% of G₀W₀'s gap). DD-PBE0's and HISS's differed from the RPA's by 2 and 5% of it (root mean squares), though their gaps are 17% wider. Those tests were made before the hydroxyl was searched at −1. With about twice the starts its energy stayed within 0.05 eV at 17 of 24 sites, fell at six, by up to 0.3 eV (about 25% of r²SCAN's gap), and rose at one, by 0.4. A site then also starts from the whole cell's other minima, which lowered about one in eight, by a median of 0.3 eV and up to 1.2. Others may be missed by as much. In cells eight times as large, 20 forms with two electrons trapped beside one H were relaxed again too. Five of the nine whose filled level lay over r²SCAN's conduction edge or within 0.3 eV of it gave them to the band, but none of 11 deeper ones. With their electrons kept, their levels moved by 0.05 eV (root mean square; 3% of r²SCAN's gap). With the hydroxyl, 13 r²SCAN levels differed in VASP by 0.02 eV (2% of the gap), and 11 lay on average 0.57 eV over the RPA's, HSE06's 0.36 over, DD-PBE0's 0.04 under and HISS's 0.06 over (19, 12, 1 and 2% of G₀W₀'s gap). The correction for images puts its whole charge at the H, which by a model of two point charges lowers its level by about 0.02 eV.", "lab_check": "We found no measured thermodynamic level or formation energy of this defect in an amorphous film, so those and their trends with composition are unchecked. r²SCAN and HSE06 make H a shallow donor in crystalline ZnO, In₂O₃ and β-Ga₂O₃, as H or muonium is observed to be, while DD-PBE0 and HISS put its (+1/−1) level 0.3 eV under β-Ga₂O₃'s conduction edge. In dense amorphous InGaZnO₄ each method makes the lowest H⁺ stabler than the lowest H⁻ up to the conduction edge, in all eight cells, and in HSE06 no neutral atom was stable at any of 58 sites, as measured carriers and muons imply. A hydroxyl beside two trapped electrons, which was searched after that check, is stabler than the cell's lowest H⁺ at the edge in one of them in DD-PBE0 and HISS, and in none in r²SCAN or HSE06. With no bar set, H⁻'s filled level there (at the 50 or so sites where it stood out from the valence band) was on average 27% shallower in HSE06 than a measured state that grows with H but may be OH's, and 3 to 6% deeper in HISS and DD-PBE0. Five of hydrogen's harmonic wavenumbers in crystalline ZnO and In₂O₃ were 5.3% from measured ones in r²SCAN (root mean square, with the stretches' anharmonicity taken out), which just misses our bar of 5%. HSE06's gap of amorphous InGaZnO₄ is 21% under measured ones, and DD-PBE0's and HISS's are 8 to 9% over.", "cell": {"atoms": "In18 Ga36 Zn18 O99", "side_Å": 12.93, "film's_density_g/cm³": 5.66}, "site": "cell 8, site 91, an O that was chosen at random, apart from its cell's others", "cell's_gap_eV": {"r²SCAN": 1.71, "HSE06": 2.87, "DD-PBE0": 3.94, "HISS": 3.82, "HSE06, relaxed": 2.92}, "calculated_static_permittivity_in_the_correction": 12.2, "charges": [{"charge": "+1", "starting_structures": "61, of which 6 went to another place or bonding", "hydrogen_is": "a hydroxyl", "hydrogen": [{"nearest_O_Å": 0.975, "next_O_Å": 2.15, "between_those_O_Å": 2.97, "nearest_O's_metals": "Ga at 1.89 Å (4 O), In at 2.23 Å (6 O)", "Bader_charge_e": 0.62}], "from_the_chosen_site_Å": 2.55, "film's_change": {"furthest_move": "Zn by 0.46 Å"}, "atoms_within_3.5_Å_xyz": "H 0.00 0.00 0.00; O 0.32 -0.72 0.58; O 0.76 1.68 -1.12; O -1.98 1.26 0.64; Ga 0.72 -2.33 -0.34; In 1.49 0.26 2.21; O 0.80 2.27 1.68; O 0.75 -1.87 -2.15; In 2.56 0.79 -1.29; Zn -0.54 1.64 -2.49; Ga -1.07 2.05 2.09; Zn -1.20 -1.28 2.62; O -0.47 0.43 3.11; O 3.12 0.33 0.74; Zn 0.40 3.26 -0.08; O -1.71 0.06 -2.88; O -0.77 -3.37 -0.11", "H's_wavenumbers_cm⁻¹": [3573, 1044, 570], "formation_energy_eV": {"r²SCAN": -0.83, "HSE06": -0.64, "DD-PBE0": -0.2, "HISS": -0.3, "HSE06, relaxed": -0.61}, "of_which_the_images'_correction_in_r²SCAN_eV": 0.13, "to_add_for_a_free_energy_eV": {"for its H, against 0.05 bar of H₂": {"100 °C": 0.44}}}, {"charge": "0", "searched_without": "any start from the hydroxyl beside trapped electrons, which with one electron may be a form too, and the lowest", "starting_structures": "2, of which 1 trapped their charge elsewhere in the film and 1 gave electrons to the conduction band", "no_form": "r²SCAN found none here, and the hybrids weren't tried."}, {"charge": "−1", "searched_as": "H⁻ on metal", "starting_structures": "45, of which 3 went to another place or bonding and 3 gave electrons to the conduction band", "hydrogen_is": "H on metal", "hydrogen": [{"nearest_O_Å": 2.538, "its_metals": "Ga at 1.57 Å (4 O)", "Bader_charge_e": -0.39}], "from_the_chosen_site_Å": 3.18, "film's_change": {"furthest_move": "O by 0.50 Å"}, "atoms_within_3.5_Å_xyz": "H 0.00 0.00 0.00; Ga 1.37 0.25 0.72; O 0.21 -0.05 -2.53; O 0.60 0.38 2.53; O 2.40 -1.14 -0.31; Ga -1.36 -0.97 -2.14; O 2.08 1.87 -0.18; Ga 1.87 -0.70 -2.07; O -2.32 -1.40 1.26; O 0.30 -2.55 1.79; Zn -1.17 -2.90 0.67; O -2.89 -0.37 -1.37; O -1.10 -2.67 -1.42; O -0.20 3.05 1.31; Zn -0.24 -1.26 3.10", "H's_wavenumbers_cm⁻¹": [1857, 776, 606], "highest_filled_Kohn–Sham_level_with_over_8%_on_H,_where_near_or_over_the_valence_edge_eV": {"r²SCAN": -1.58, "HSE06": -2.54, "DD-PBE0": -3.58, "HISS": -3.38, "HSE06, relaxed": -2.59}, "formation_energy_eV": {"r²SCAN": 0.61, "HSE06": 0.45, "DD-PBE0": 0.0, "HISS": 0.11, "HSE06, relaxed": 0.42}, "of_which_the_images'_correction_in_r²SCAN_eV": 0.11, "to_add_for_a_free_energy_eV": {"for its H, against 0.05 bar of H₂": {"100 °C": 0.32, "250 °C": 0.43}}}, {"charge": "−1", "searched_as": "a hydroxyl beside two trapped electrons", "starting_structures": "99, of which 5 went to another place or bonding, 22 gave electrons to the conduction band and 2 trapped their charge elsewhere in the film", "hydrogen_is": "a hydroxyl", "hydrogen": [{"nearest_O_Å": 0.973, "next_O_Å": 2.24, "between_those_O_Å": 3.15, "nearest_O's_metals": "Ga at 1.90 Å (4 O), In at 2.27 Å (6 O), In at 2.60 Å (6 O)", "Bader_charge_e": 0.61}], "trapped_electrons": {"of_the_highest_filled_level": "Zn with 3 O has 20% (and gains 0.47 e), Zn with 3 O has 18% (and gains 0.46 e), In with 5 O has 7% (and gains 0.20 e)", "closest_of_those_metals": "Zn–Zn at 2.53 Å, against 4.90 in the perfect film"}, "from_the_chosen_site_Å": 2.69, "film's_change": {"furthest_move": "Zn by 1.37 Å", "move_over_0.5_Å": "2 Zn and 1 O", "bonds_broken": "2 Zn–O"}, "atoms_within_3.5_Å_xyz": "H 0.00 0.00 0.00; O 0.85 -0.44 0.16; O -1.74 1.29 0.57; Ga 0.93 -2.23 -0.46; O 1.05 2.11 -1.33; In 1.67 0.34 2.12; O -0.24 0.52 2.92; In 2.62 0.87 -1.21; O 1.01 2.41 1.59; Ga -0.86 2.12 2.05; Zn -0.33 1.75 -2.55; O 0.93 -1.92 -2.31; O -0.62 -3.17 -0.16; Ga -3.07 0.07 1.11; O -1.50 0.13 -2.95; O 3.38 0.47 0.75; Zn 0.55 3.45 -0.09", "H's_wavenumbers_cm⁻¹": [3610, 970, 647], "trapped_electrons'_Kohn–Sham_level_eV": {"r²SCAN": -0.19, "HSE06": -0.69, "DD-PBE0": -1.58, "HISS": -1.11, "HSE06, relaxed": -0.81}, "formation_energy_eV": {"r²SCAN": 0.15, "HSE06": 0.01, "DD-PBE0": -0.38, "HISS": -0.18, "HSE06, relaxed": -0.04}, "of_which_the_images'_correction_in_r²SCAN_eV": 0.06, "to_add_for_a_free_energy_eV": {"for its H, against 0.05 bar of H₂": {"100 °C": 0.44}}, "relaxed_at_+1,_in_r²SCAN_at_the_lower_cutoff": {"over_the_form_given_at_+1_eV": 0.0, "film's_furthest_atom_from_its_first_place_Å": 0.46}}], "level_(+1/−1)_from_the_conduction_edge_eV": {"r²SCAN": 0.49, "HSE06": 0.32, "DD-PBE0": -0.09, "HISS": 0.06, "HSE06, relaxed": 0.29}, "that_level_with_each_form_at_−1_eV": {"searched as H⁻ on metal": {"r²SCAN": 0.72, "HSE06": 0.54, "DD-PBE0": 0.1, "HISS": 0.2, "HSE06, relaxed": 0.52}, "searched as a hydroxyl beside two trapped electrons": {"r²SCAN": 0.49, "HSE06": 0.32, "DD-PBE0": -0.09, "HISS": 0.06, "HSE06, relaxed": 0.29}}, "stable_charge_at_the_conduction_edge,_before_any_hop": {"r²SCAN": "+1", "HSE06": "+1", "DD-PBE0": "−1", "HISS": "+1", "HSE06, relaxed": "+1"}, "those_methods_agree_on_it": false, "notes": ["In the second form at −1, in r²SCAN, the highest filled level lies over the conduction edge or within 0.3 eV of it, so in a larger cell the band may take its electrons."], "note_on_the_runs": "A run of rough relaxations has up to four, with the time of all and the steps of the longest.", "run_times": ["rough r²SCAN relaxations of a search, in our DFT code, 33 runs (171 to 172 atoms): 32 to 518 s each on 8 vCPUs (AMD EPYC).", "relaxations with a learned potential, and not DFT, 2 runs (172 atoms): 7 s each on one shared H100.", "r²SCAN relaxation and single point, in our DFT code, 5 runs (171 to 172 atoms): 171 to 464 s each on 8 vCPUs (AMD EPYC, Intel Xeon).", "single points in HSE06, DD-PBE0, HISS, with the search for lower states, in our DFT code, 3 runs (171 to 172 atoms): 46 to 67 s each on one H200.", "HSE06 relaxation and single point, in our DFT code, 3 runs (171 to 172 atoms): 24 to 31 s each on one H200.", "r²SCAN force constants by finite differences, in our DFT code, 3 runs (172 atoms): 276 to 548 s each on 8 vCPUs (AMD EPYC, Intel Xeon).", "the molecule H₂ in each method, in our DFT code (2 atoms): 43 s on one H200.", "rough r²SCAN relaxations of a search, in our DFT code, 27 runs (171 to 172 atoms): 135 to 1,957 s each on 4 vCPUs (AMD EPYC, Intel Xeon).", "single points in HSE06, DD-PBE0, HISS, with the search for lower states, in our DFT code (172 atoms): 61 s on one H100.", "HSE06 relaxation and single point, in our DFT code (172 atoms): 24 s on one H100.", "single points in r²SCAN, HSE06, DD-PBE0, HISS, with the search for lower states, in our DFT code (171 atoms): 123 s on one H200.", "single points in HSE06, with the search for lower states, in our DFT code (171 atoms): 39 s on one H200."]}